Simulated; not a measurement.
{"series": "Ga on the As site of Al₀.₂₅Ga₀.₇₅As in a stack of Al₀.₂₅Ga₀.₇₅As on GaAs(001), by its depth at interface 1, the (001) interface of GaAs under Al₀.₂₅Ga₀.₇₅As", "what_changes": "its depth, and with it the local bonds and strain, and the potential of any built-in field, which in a glass is an accident of this small cell", "about": "These values are gathered from the members' own records, and the series may have further members that aren't given here. A pair of members is compared in the methods that have both. The methods disagree on it if two put it in opposite orders, each by more than any stated margin, and it's otherwise too close to tell if one is within that margin. Signs are counted likewise. A percentage is null where the mean size is within the margin. Agreement between methods doesn't show that they're right.", "quantities": [{"quantity": "the level +2/+1, in eV over the valence edge of GaAs", "methods_and_checks": ["Plane-wave PAW DFT, with waves that fade out about a cutoff of 510 eV and end at 561, the one k-point (¼, ¼, ¼) and 0.01 eV of Gaussian smearing. The meta-GGA r²SCAN and the screened hybrid HSE06 each relaxed all the atoms, at a fixed lattice. Each cell is a periodic stack of 200 to 350 atoms or so, and a charge's images are corrected for in a model of layered dielectrics. Each charge has the lowest form that a search found near that site with the charge kept at the defect. Where a level lies outside the stack's gap, one of its charges is only metastable, and may lie several eV over a form that gives its carrier to the bands. A layer's band edges are calculated apart, in the same functional on a k-mesh, and lined up by the potential at its inner atoms. They are the bulk material's, and lack a thin layer's confinement, though a monolayer's are those of the lone sheet. A crystal's have r²SCAN's shift from spin–orbit coupling, which nothing else has, and a glass's lie in the tails of its bands. Against 10 measured levels of dangling bonds at Si and SiC under SiO₂, HSE06 was 0.58 eV off on average (28% of the gap). That failed our check, as it did no better between like cases than predicting no change. On Si its +1/0 levels were on average 0.31 eV too low (28%), and its 0/−1 levels 0.13 eV too high (12%). On SiC those of a C adatom over a second-layer C, which may not be the measured centre, were 2.01 eV too high (62%). Against 46 measured levels of main-group defects in bulk crystals, placed in the middle of such stacks' channels, HSE06 gave a value for 43, and was 0.13 eV off on average (7% of the gap). That missed our marks, but beat predicting no change between like cases. Against 24 measured levels of transition metals placed likewise, HSE06 was 0.18 eV off on average (13% of the gap). That passed our check. Against 7 measured valence offsets of heterojunctions, HSE06 was 0.12 eV off on average (23% of their size). That missed our marks, but beat predicting no change between like cases. HSE06's isotropic hyperfine couplings were a median of 22% from 9 measured ones. That missed our marks, but beat predicting no change between like cases."], "members": [{"member": "2.0 Å into the Al₀.₂₅Ga₀.₇₅As from interface 1, the (001) interface of GaAs under Al₀.₂₅Ga₀.₇₅As (at As114, which was bonded to three Ga and one Al)", "note": "A cell of twice the area moves HSE06's energy of charge +2 by +0.24 eV, +1 by +0.21 eV and 0 by +0.20 eV, so the values aren't converged to better than that.", "HSE06": -0.24, "HISS": -0.2, "TASK": -0.41}, {"member": "4.9 Å into the Al₀.₂₅Ga₀.₇₅As from interface 1, the (001) interface of GaAs under Al₀.₂₅Ga₀.₇₅As (at As129, which was bonded to three Ga and one Al)", "note": "A cell of twice the area moves HSE06's energy of charge +2 by +0.24 eV, so the values aren't converged to better than that.", "HSE06": -0.21, "HISS": -0.11, "TASK": -0.44}, {"member": "7.6 Å into the Al₀.₂₅Ga₀.₇₅As from interface 1, the (001) interface of GaAs under Al₀.₂₅Ga₀.₇₅As (at As146, which was bonded to three Ga and one Al)", "note": "A cell of twice the area moves HSE06's energy of charge +2 by +0.23 eV, +1 by +0.20 eV and 0 by +0.20 eV, so the values aren't converged to better than that.", "HISS": -0.21, "TASK": -0.44}]}, {"quantity": "the level +1/0, in eV over the valence edge of GaAs", "methods_and_checks": ["Plane-wave PAW DFT, with waves that fade out about a cutoff of 510 eV and end at 561, the one k-point (¼, ¼, ¼) and 0.01 eV of Gaussian smearing. The meta-GGA r²SCAN and the screened hybrid HSE06 each relaxed all the atoms, at a fixed lattice. Each cell is a periodic stack of 200 to 350 atoms or so, and a charge's images are corrected for in a model of layered dielectrics. Each charge has the lowest form that a search found near that site with the charge kept at the defect. Where a level lies outside the stack's gap, one of its charges is only metastable, and may lie several eV over a form that gives its carrier to the bands. A layer's band edges are calculated apart, in the same functional on a k-mesh, and lined up by the potential at its inner atoms. They are the bulk material's, and lack a thin layer's confinement, though a monolayer's are those of the lone sheet. A crystal's have r²SCAN's shift from spin–orbit coupling, which nothing else has, and a glass's lie in the tails of its bands. Against 10 measured levels of dangling bonds at Si and SiC under SiO₂, HSE06 was 0.58 eV off on average (28% of the gap). That failed our check, as it did no better between like cases than predicting no change. On Si its +1/0 levels were on average 0.31 eV too low (28%), and its 0/−1 levels 0.13 eV too high (12%). On SiC those of a C adatom over a second-layer C, which may not be the measured centre, were 2.01 eV too high (62%). Against 46 measured levels of main-group defects in bulk crystals, placed in the middle of such stacks' channels, HSE06 gave a value for 43, and was 0.13 eV off on average (7% of the gap). That missed our marks, but beat predicting no change between like cases. Against 24 measured levels of transition metals placed likewise, HSE06 was 0.18 eV off on average (13% of the gap). That passed our check. Against 7 measured valence offsets of heterojunctions, HSE06 was 0.12 eV off on average (23% of their size). That missed our marks, but beat predicting no change between like cases. HSE06's isotropic hyperfine couplings were a median of 22% from 9 measured ones. That missed our marks, but beat predicting no change between like cases."], "members": [{"member": "2.0 Å into the Al₀.₂₅Ga₀.₇₅As from interface 1, the (001) interface of GaAs under Al₀.₂₅Ga₀.₇₅As (at As114, which was bonded to three Ga and one Al)", "note": "A cell of twice the area moves HSE06's energy of charge +2 by +0.24 eV, +1 by +0.21 eV and 0 by +0.20 eV, so the values aren't converged to better than that.", "HSE06": -0.03, "HISS": 0.07, "TASK": -0.17, "r²SCAN": -0.16}, {"member": "4.9 Å into the Al₀.₂₅Ga₀.₇₅As from interface 1, the (001) interface of GaAs under Al₀.₂₅Ga₀.₇₅As (at As129, which was bonded to three Ga and one Al)", "note": "A cell of twice the area moves HSE06's energy of charge +2 by +0.24 eV, so the values aren't converged to better than that.", "HSE06": 0.0, "HISS": 0.04, "TASK": -0.16, "r²SCAN": -0.11}, {"member": "7.6 Å into the Al₀.₂₅Ga₀.₇₅As from interface 1, the (001) interface of GaAs under Al₀.₂₅Ga₀.₇₅As (at As146, which was bonded to three Ga and one Al)", "note": "A cell of twice the area moves HSE06's energy of charge +2 by +0.23 eV, +1 by +0.20 eV and 0 by +0.20 eV, so the values aren't converged to better than that.", "HSE06": -0.03, "HISS": 0.07, "TASK": -0.18, "r²SCAN": -0.17}], "agreement": {"margin": 0.05, "HISS against HSE06": {"on_each_member's_sign": {"agree": 0, "disagree": 0, "too_close_to_tell": 3}, "on_each_pair's_order": {"agree": 0, "disagree": 0, "too_close_to_tell": 3}, "mean_difference": 0.08, "mean_absolute_difference_as_percent_of_the_mean_size": null, "mean_absolute_difference_in_changes_between_members_as_percent_of_their_mean_size": null}, "TASK against HSE06": {"on_each_member's_sign": {"agree": 0, "disagree": 0, "too_close_to_tell": 3}, "on_each_pair's_order": {"agree": 0, "disagree": 0, "too_close_to_tell": 3}, "mean_difference": -0.15, "mean_absolute_difference_as_percent_of_the_mean_size": null, "mean_absolute_difference_in_changes_between_members_as_percent_of_their_mean_size": null}, "r²SCAN against HSE06": {"on_each_member's_sign": {"agree": 0, "disagree": 0, "too_close_to_tell": 3}, "on_each_pair's_order": {"agree": 0, "disagree": 0, "too_close_to_tell": 3}, "mean_difference": -0.127, "mean_absolute_difference_as_percent_of_the_mean_size": null, "mean_absolute_difference_in_changes_between_members_as_percent_of_their_mean_size": null}}}, {"quantity": "the level 0/−1, in eV over the valence edge of GaAs", "methods_and_checks": ["Plane-wave PAW DFT, with waves that fade out about a cutoff of 510 eV and end at 561, the one k-point (¼, ¼, ¼) and 0.01 eV of Gaussian smearing. The meta-GGA r²SCAN and the screened hybrid HSE06 each relaxed all the atoms, at a fixed lattice. Each cell is a periodic stack of 200 to 350 atoms or so, and a charge's images are corrected for in a model of layered dielectrics. Each charge has the lowest form that a search found near that site with the charge kept at the defect. Where a level lies outside the stack's gap, one of its charges is only metastable, and may lie several eV over a form that gives its carrier to the bands. A layer's band edges are calculated apart, in the same functional on a k-mesh, and lined up by the potential at its inner atoms. They are the bulk material's, and lack a thin layer's confinement, though a monolayer's are those of the lone sheet. A crystal's have r²SCAN's shift from spin–orbit coupling, which nothing else has, and a glass's lie in the tails of its bands. Against 10 measured levels of dangling bonds at Si and SiC under SiO₂, HSE06 was 0.58 eV off on average (28% of the gap). That failed our check, as it did no better between like cases than predicting no change. On Si its +1/0 levels were on average 0.31 eV too low (28%), and its 0/−1 levels 0.13 eV too high (12%). On SiC those of a C adatom over a second-layer C, which may not be the measured centre, were 2.01 eV too high (62%). Against 46 measured levels of main-group defects in bulk crystals, placed in the middle of such stacks' channels, HSE06 gave a value for 43, and was 0.13 eV off on average (7% of the gap). That missed our marks, but beat predicting no change between like cases. Against 24 measured levels of transition metals placed likewise, HSE06 was 0.18 eV off on average (13% of the gap). That passed our check. Against 7 measured valence offsets of heterojunctions, HSE06 was 0.12 eV off on average (23% of their size). That missed our marks, but beat predicting no change between like cases. HSE06's isotropic hyperfine couplings were a median of 22% from 9 measured ones. That missed our marks, but beat predicting no change between like cases."], "members": [{"member": "2.0 Å into the Al₀.₂₅Ga₀.₇₅As from interface 1, the (001) interface of GaAs under Al₀.₂₅Ga₀.₇₅As (at As114, which was bonded to three Ga and one Al)", "note": "A cell of twice the area moves HSE06's energy of charge +2 by +0.24 eV, +1 by +0.21 eV and 0 by +0.20 eV, so the values aren't converged to better than that.", "HSE06": 0.39, "HISS": 0.5, "TASK": 0.26, "r²SCAN": 0.19}, {"member": "4.9 Å into the Al₀.₂₅Ga₀.₇₅As from interface 1, the (001) interface of GaAs under Al₀.₂₅Ga₀.₇₅As (at As129, which was bonded to three Ga and one Al)", "note": "A cell of twice the area moves HSE06's energy of charge +2 by +0.24 eV, so the values aren't converged to better than that.", "HSE06": 0.38, "HISS": 0.55, "TASK": 0.33, "r²SCAN": 0.19}, {"member": "7.6 Å into the Al₀.₂₅Ga₀.₇₅As from interface 1, the (001) interface of GaAs under Al₀.₂₅Ga₀.₇₅As (at As146, which was bonded to three Ga and one Al)", "note": "A cell of twice the area moves HSE06's energy of charge +2 by +0.23 eV, +1 by +0.20 eV and 0 by +0.20 eV, so the values aren't converged to better than that.", "HSE06": 0.39, "HISS": 0.5, "r²SCAN": 0.18}]}, {"quantity": "the level −1/−2, in eV over the valence edge of GaAs", "methods_and_checks": ["Plane-wave PAW DFT, with waves that fade out about a cutoff of 510 eV and end at 561, the one k-point (¼, ¼, ¼) and 0.01 eV of Gaussian smearing. The meta-GGA r²SCAN and the screened hybrid HSE06 each relaxed all the atoms, at a fixed lattice. Each cell is a periodic stack of 200 to 350 atoms or so, and a charge's images are corrected for in a model of layered dielectrics. Each charge has the lowest form that a search found near that site with the charge kept at the defect. Where a level lies outside the stack's gap, one of its charges is only metastable, and may lie several eV over a form that gives its carrier to the bands. A layer's band edges are calculated apart, in the same functional on a k-mesh, and lined up by the potential at its inner atoms. They are the bulk material's, and lack a thin layer's confinement, though a monolayer's are those of the lone sheet. A crystal's have r²SCAN's shift from spin–orbit coupling, which nothing else has, and a glass's lie in the tails of its bands. Against 10 measured levels of dangling bonds at Si and SiC under SiO₂, HSE06 was 0.58 eV off on average (28% of the gap). That failed our check, as it did no better between like cases than predicting no change. On Si its +1/0 levels were on average 0.31 eV too low (28%), and its 0/−1 levels 0.13 eV too high (12%). On SiC those of a C adatom over a second-layer C, which may not be the measured centre, were 2.01 eV too high (62%). Against 46 measured levels of main-group defects in bulk crystals, placed in the middle of such stacks' channels, HSE06 gave a value for 43, and was 0.13 eV off on average (7% of the gap). That missed our marks, but beat predicting no change between like cases. Against 24 measured levels of transition metals placed likewise, HSE06 was 0.18 eV off on average (13% of the gap). That passed our check. Against 7 measured valence offsets of heterojunctions, HSE06 was 0.12 eV off on average (23% of their size). That missed our marks, but beat predicting no change between like cases. HSE06's isotropic hyperfine couplings were a median of 22% from 9 measured ones. That missed our marks, but beat predicting no change between like cases."], "members": [{"member": "2.0 Å into the Al₀.₂₅Ga₀.₇₅As from interface 1, the (001) interface of GaAs under Al₀.₂₅Ga₀.₇₅As (at As114, which was bonded to three Ga and one Al)", "note": "A cell of twice the area moves HSE06's energy of charge +2 by +0.24 eV, +1 by +0.21 eV and 0 by +0.20 eV, so the values aren't converged to better than that.", "HSE06": 0.86, "HISS": 1.04, "TASK": 0.84, "r²SCAN": 0.65}, {"member": "4.9 Å into the Al₀.₂₅Ga₀.₇₅As from interface 1, the (001) interface of GaAs under Al₀.₂₅Ga₀.₇₅As (at As129, which was bonded to three Ga and one Al)", "note": "A cell of twice the area moves HSE06's energy of charge +2 by +0.24 eV, so the values aren't converged to better than that.", "HSE06": 0.75, "HISS": 0.9, "TASK": 0.69, "r²SCAN": 0.55}, {"member": "7.6 Å into the Al₀.₂₅Ga₀.₇₅As from interface 1, the (001) interface of GaAs under Al₀.₂₅Ga₀.₇₅As (at As146, which was bonded to three Ga and one Al)", "note": "A cell of twice the area moves HSE06's energy of charge +2 by +0.23 eV, +1 by +0.20 eV and 0 by +0.20 eV, so the values aren't converged to better than that.", "HSE06": 0.86, "HISS": 1.05, "TASK": 0.84, "r²SCAN": 0.66}], "agreement": {"margin": 0.05, "HISS against HSE06": {"on_each_member's_sign": {"agree": 3, "disagree": 0}, "on_each_pair's_order": {"agree": 2, "disagree": 0, "too_close_to_tell": 1}, "mean_difference": 0.173, "mean_absolute_difference_as_percent_of_the_mean_size": 21.1, "mean_absolute_difference_in_changes_between_members_as_percent_of_their_mean_size": 36.4}, "TASK against HSE06": {"on_each_member's_sign": {"agree": 3, "disagree": 0}, "on_each_pair's_order": {"agree": 2, "disagree": 0, "too_close_to_tell": 1}, "mean_difference": -0.0333, "mean_absolute_difference_as_percent_of_the_mean_size": 4.0, "mean_absolute_difference_in_changes_between_members_as_percent_of_their_mean_size": 36.4}, "r²SCAN against HSE06": {"on_each_member's_sign": {"agree": 3, "disagree": 0}, "on_each_pair's_order": {"agree": 2, "disagree": 0, "too_close_to_tell": 1}, "mean_difference": -0.203, "mean_absolute_difference_as_percent_of_the_mean_size": 24.7, "mean_absolute_difference_in_changes_between_members_as_percent_of_their_mean_size": 9.1}}}, {"quantity": "the formation energy of charge +2, in eV, with atoms exchanged with their elements and the Fermi level at the valence edge of GaAs", "methods_and_checks": ["Plane-wave PAW DFT, with waves that fade out about a cutoff of 510 eV and end at 561, the one k-point (¼, ¼, ¼) and 0.01 eV of Gaussian smearing. The meta-GGA r²SCAN and the screened hybrid HSE06 each relaxed all the atoms, at a fixed lattice. Each cell is a periodic stack of 200 to 350 atoms or so, and a charge's images are corrected for in a model of layered dielectrics. Each charge has the lowest form that a search found near that site with the charge kept at the defect. Where a level lies outside the stack's gap, one of its charges is only metastable, and may lie several eV over a form that gives its carrier to the bands. A layer's band edges are calculated apart, in the same functional on a k-mesh, and lined up by the potential at its inner atoms. They are the bulk material's, and lack a thin layer's confinement, though a monolayer's are those of the lone sheet. A crystal's have r²SCAN's shift from spin–orbit coupling, which nothing else has, and a glass's lie in the tails of its bands. Against 10 measured levels of dangling bonds at Si and SiC under SiO₂, HSE06 was 0.58 eV off on average (28% of the gap). That failed our check, as it did no better between like cases than predicting no change. On Si its +1/0 levels were on average 0.31 eV too low (28%), and its 0/−1 levels 0.13 eV too high (12%). On SiC those of a C adatom over a second-layer C, which may not be the measured centre, were 2.01 eV too high (62%). Against 46 measured levels of main-group defects in bulk crystals, placed in the middle of such stacks' channels, HSE06 gave a value for 43, and was 0.13 eV off on average (7% of the gap). That missed our marks, but beat predicting no change between like cases. Against 24 measured levels of transition metals placed likewise, HSE06 was 0.18 eV off on average (13% of the gap). That passed our check. Against 7 measured valence offsets of heterojunctions, HSE06 was 0.12 eV off on average (23% of their size). That missed our marks, but beat predicting no change between like cases. HSE06's isotropic hyperfine couplings were a median of 22% from 9 measured ones. That missed our marks, but beat predicting no change between like cases."], "members": [{"member": "2.0 Å into the Al₀.₂₅Ga₀.₇₅As from interface 1, the (001) interface of GaAs under Al₀.₂₅Ga₀.₇₅As (at As114, which was bonded to three Ga and one Al)", "note": "A cell of twice the area moves HSE06's energy of charge +2 by +0.24 eV, +1 by +0.21 eV and 0 by +0.20 eV, so the values aren't converged to better than that.", "HSE06": 3.06, "HISS": 3.14}, {"member": "4.9 Å into the Al₀.₂₅Ga₀.₇₅As from interface 1, the (001) interface of GaAs under Al₀.₂₅Ga₀.₇₅As (at As129, which was bonded to three Ga and one Al)", "note": "A cell of twice the area moves HSE06's energy of charge +2 by +0.24 eV, so the values aren't converged to better than that.", "HSE06": 3.12, "HISS": 3.18, "r²SCAN": 3.07}, {"member": "7.6 Å into the Al₀.₂₅Ga₀.₇₅As from interface 1, the (001) interface of GaAs under Al₀.₂₅Ga₀.₇₅As (at As146, which was bonded to three Ga and one Al)", "note": "A cell of twice the area moves HSE06's energy of charge +2 by +0.23 eV, +1 by +0.20 eV and 0 by +0.20 eV, so the values aren't converged to better than that.", "HSE06": 3.1, "HISS": 3.16}], "agreement": {"margin": 0.05, "all methods": {"on_each_member's_sign": {"agree": 3, "disagree": 0}, "on_each_pair's_order": {"agree": 0, "disagree": 0, "too_close_to_tell": 3}}, "HISS against HSE06": {"on_each_member's_sign": {"agree": 3, "disagree": 0}, "on_each_pair's_order": {"agree": 0, "disagree": 0, "too_close_to_tell": 3}, "mean_difference": 0.0667, "mean_absolute_difference_as_percent_of_the_mean_size": 2.2, "mean_absolute_difference_in_changes_between_members_as_percent_of_their_mean_size": null}}}, {"quantity": "the formation energy of charge +1, in eV, with atoms exchanged with their elements and the Fermi level at the valence edge of GaAs", "methods_and_checks": ["Plane-wave PAW DFT, with waves that fade out about a cutoff of 510 eV and end at 561, the one k-point (¼, ¼, ¼) and 0.01 eV of Gaussian smearing. The meta-GGA r²SCAN and the screened hybrid HSE06 each relaxed all the atoms, at a fixed lattice. Each cell is a periodic stack of 200 to 350 atoms or so, and a charge's images are corrected for in a model of layered dielectrics. Each charge has the lowest form that a search found near that site with the charge kept at the defect. Where a level lies outside the stack's gap, one of its charges is only metastable, and may lie several eV over a form that gives its carrier to the bands. A layer's band edges are calculated apart, in the same functional on a k-mesh, and lined up by the potential at its inner atoms. They are the bulk material's, and lack a thin layer's confinement, though a monolayer's are those of the lone sheet. A crystal's have r²SCAN's shift from spin–orbit coupling, which nothing else has, and a glass's lie in the tails of its bands. Against 10 measured levels of dangling bonds at Si and SiC under SiO₂, HSE06 was 0.58 eV off on average (28% of the gap). That failed our check, as it did no better between like cases than predicting no change. On Si its +1/0 levels were on average 0.31 eV too low (28%), and its 0/−1 levels 0.13 eV too high (12%). On SiC those of a C adatom over a second-layer C, which may not be the measured centre, were 2.01 eV too high (62%). Against 46 measured levels of main-group defects in bulk crystals, placed in the middle of such stacks' channels, HSE06 gave a value for 43, and was 0.13 eV off on average (7% of the gap). That missed our marks, but beat predicting no change between like cases. Against 24 measured levels of transition metals placed likewise, HSE06 was 0.18 eV off on average (13% of the gap). That passed our check. Against 7 measured valence offsets of heterojunctions, HSE06 was 0.12 eV off on average (23% of their size). That missed our marks, but beat predicting no change between like cases. HSE06's isotropic hyperfine couplings were a median of 22% from 9 measured ones. That missed our marks, but beat predicting no change between like cases."], "members": [{"member": "2.0 Å into the Al₀.₂₅Ga₀.₇₅As from interface 1, the (001) interface of GaAs under Al₀.₂₅Ga₀.₇₅As (at As114, which was bonded to three Ga and one Al)", "note": "A cell of twice the area moves HSE06's energy of charge +2 by +0.24 eV, +1 by +0.21 eV and 0 by +0.20 eV, so the values aren't converged to better than that.", "HSE06": 2.82, "HISS": 2.94, "r²SCAN": 2.74}, {"member": "4.9 Å into the Al₀.₂₅Ga₀.₇₅As from interface 1, the (001) interface of GaAs under Al₀.₂₅Ga₀.₇₅As (at As129, which was bonded to three Ga and one Al)", "note": "A cell of twice the area moves HSE06's energy of charge +2 by +0.24 eV, so the values aren't converged to better than that.", "HSE06": 2.91, "HISS": 3.07, "r²SCAN": 2.82}, {"member": "7.6 Å into the Al₀.₂₅Ga₀.₇₅As from interface 1, the (001) interface of GaAs under Al₀.₂₅Ga₀.₇₅As (at As146, which was bonded to three Ga and one Al)", "note": "A cell of twice the area moves HSE06's energy of charge +2 by +0.23 eV, +1 by +0.20 eV and 0 by +0.20 eV, so the values aren't converged to better than that.", "HSE06": 2.84, "HISS": 2.95, "r²SCAN": 2.78}], "agreement": {"margin": 0.05, "all methods": {"on_each_member's_sign": {"agree": 3, "disagree": 0}, "on_each_pair's_order": {"agree": 1, "disagree": 0, "too_close_to_tell": 2}}, "HISS against HSE06": {"on_each_member's_sign": {"agree": 3, "disagree": 0}, "on_each_pair's_order": {"agree": 2, "disagree": 0, "too_close_to_tell": 1}, "mean_difference": 0.13, "mean_absolute_difference_as_percent_of_the_mean_size": 4.6, "mean_absolute_difference_in_changes_between_members_as_percent_of_their_mean_size": 55.6}, "r²SCAN against HSE06": {"on_each_member's_sign": {"agree": 3, "disagree": 0}, "on_each_pair's_order": {"agree": 1, "disagree": 0, "too_close_to_tell": 2}, "mean_difference": -0.0767, "mean_absolute_difference_as_percent_of_the_mean_size": 2.7, "mean_absolute_difference_in_changes_between_members_as_percent_of_their_mean_size": 33.3}}}, {"quantity": "the formation energy of charge 0, in eV, with atoms exchanged with their elements", "methods_and_checks": ["Plane-wave PAW DFT, with waves that fade out about a cutoff of 510 eV and end at 561, the one k-point (¼, ¼, ¼) and 0.01 eV of Gaussian smearing. The meta-GGA r²SCAN and the screened hybrid HSE06 each relaxed all the atoms, at a fixed lattice. Each cell is a periodic stack of 200 to 350 atoms or so, and a charge's images are corrected for in a model of layered dielectrics. Each charge has the lowest form that a search found near that site with the charge kept at the defect. Where a level lies outside the stack's gap, one of its charges is only metastable, and may lie several eV over a form that gives its carrier to the bands. A layer's band edges are calculated apart, in the same functional on a k-mesh, and lined up by the potential at its inner atoms. They are the bulk material's, and lack a thin layer's confinement, though a monolayer's are those of the lone sheet. A crystal's have r²SCAN's shift from spin–orbit coupling, which nothing else has, and a glass's lie in the tails of its bands. Against 10 measured levels of dangling bonds at Si and SiC under SiO₂, HSE06 was 0.58 eV off on average (28% of the gap). That failed our check, as it did no better between like cases than predicting no change. On Si its +1/0 levels were on average 0.31 eV too low (28%), and its 0/−1 levels 0.13 eV too high (12%). On SiC those of a C adatom over a second-layer C, which may not be the measured centre, were 2.01 eV too high (62%). Against 46 measured levels of main-group defects in bulk crystals, placed in the middle of such stacks' channels, HSE06 gave a value for 43, and was 0.13 eV off on average (7% of the gap). That missed our marks, but beat predicting no change between like cases. Against 24 measured levels of transition metals placed likewise, HSE06 was 0.18 eV off on average (13% of the gap). That passed our check. Against 7 measured valence offsets of heterojunctions, HSE06 was 0.12 eV off on average (23% of their size). That missed our marks, but beat predicting no change between like cases. HSE06's isotropic hyperfine couplings were a median of 22% from 9 measured ones. That missed our marks, but beat predicting no change between like cases."], "members": [{"member": "2.0 Å into the Al₀.₂₅Ga₀.₇₅As from interface 1, the (001) interface of GaAs under Al₀.₂₅Ga₀.₇₅As (at As114, which was bonded to three Ga and one Al)", "note": "A cell of twice the area moves HSE06's energy of charge +2 by +0.24 eV, +1 by +0.21 eV and 0 by +0.20 eV, so the values aren't converged to better than that.", "HSE06": 2.79, "HISS": 3.01, "r²SCAN": 2.58}, {"member": "4.9 Å into the Al₀.₂₅Ga₀.₇₅As from interface 1, the (001) interface of GaAs under Al₀.₂₅Ga₀.₇₅As (at As129, which was bonded to three Ga and one Al)", "note": "A cell of twice the area moves HSE06's energy of charge +2 by +0.24 eV, so the values aren't converged to better than that.", "HSE06": 2.91, "HISS": 3.11, "r²SCAN": 2.71}, {"member": "7.6 Å into the Al₀.₂₅Ga₀.₇₅As from interface 1, the (001) interface of GaAs under Al₀.₂₅Ga₀.₇₅As (at As146, which was bonded to three Ga and one Al)", "note": "A cell of twice the area moves HSE06's energy of charge +2 by +0.23 eV, +1 by +0.20 eV and 0 by +0.20 eV, so the values aren't converged to better than that.", "HSE06": 2.81, "HISS": 3.02, "r²SCAN": 2.61}], "agreement": {"margin": 0.05, "all methods": {"on_each_member's_sign": {"agree": 3, "disagree": 0}, "on_each_pair's_order": {"agree": 2, "disagree": 0, "too_close_to_tell": 1}}, "HISS against HSE06": {"on_each_member's_sign": {"agree": 3, "disagree": 0}, "on_each_pair's_order": {"agree": 2, "disagree": 0, "too_close_to_tell": 1}, "mean_difference": 0.21, "mean_absolute_difference_as_percent_of_the_mean_size": 7.4, "mean_absolute_difference_in_changes_between_members_as_percent_of_their_mean_size": 16.7}, "r²SCAN against HSE06": {"on_each_member's_sign": {"agree": 3, "disagree": 0}, "on_each_pair's_order": {"agree": 2, "disagree": 0, "too_close_to_tell": 1}, "mean_difference": -0.203, "mean_absolute_difference_as_percent_of_the_mean_size": 7.2, "mean_absolute_difference_in_changes_between_members_as_percent_of_their_mean_size": 8.3}}}, {"quantity": "the formation energy of charge −1, in eV, with atoms exchanged with their elements and the Fermi level at the valence edge of GaAs", "methods_and_checks": ["Plane-wave PAW DFT, with waves that fade out about a cutoff of 510 eV and end at 561, the one k-point (¼, ¼, ¼) and 0.01 eV of Gaussian smearing. The meta-GGA r²SCAN and the screened hybrid HSE06 each relaxed all the atoms, at a fixed lattice. Each cell is a periodic stack of 200 to 350 atoms or so, and a charge's images are corrected for in a model of layered dielectrics. Each charge has the lowest form that a search found near that site with the charge kept at the defect. Where a level lies outside the stack's gap, one of its charges is only metastable, and may lie several eV over a form that gives its carrier to the bands. A layer's band edges are calculated apart, in the same functional on a k-mesh, and lined up by the potential at its inner atoms. They are the bulk material's, and lack a thin layer's confinement, though a monolayer's are those of the lone sheet. A crystal's have r²SCAN's shift from spin–orbit coupling, which nothing else has, and a glass's lie in the tails of its bands. Against 10 measured levels of dangling bonds at Si and SiC under SiO₂, HSE06 was 0.58 eV off on average (28% of the gap). That failed our check, as it did no better between like cases than predicting no change. On Si its +1/0 levels were on average 0.31 eV too low (28%), and its 0/−1 levels 0.13 eV too high (12%). On SiC those of a C adatom over a second-layer C, which may not be the measured centre, were 2.01 eV too high (62%). Against 46 measured levels of main-group defects in bulk crystals, placed in the middle of such stacks' channels, HSE06 gave a value for 43, and was 0.13 eV off on average (7% of the gap). That missed our marks, but beat predicting no change between like cases. Against 24 measured levels of transition metals placed likewise, HSE06 was 0.18 eV off on average (13% of the gap). That passed our check. Against 7 measured valence offsets of heterojunctions, HSE06 was 0.12 eV off on average (23% of their size). That missed our marks, but beat predicting no change between like cases. HSE06's isotropic hyperfine couplings were a median of 22% from 9 measured ones. That missed our marks, but beat predicting no change between like cases."], "members": [{"member": "2.0 Å into the Al₀.₂₅Ga₀.₇₅As from interface 1, the (001) interface of GaAs under Al₀.₂₅Ga₀.₇₅As (at As114, which was bonded to three Ga and one Al)", "note": "A cell of twice the area moves HSE06's energy of charge +2 by +0.24 eV, +1 by +0.21 eV and 0 by +0.20 eV, so the values aren't converged to better than that.", "HSE06": 3.18, "HISS": 3.51, "r²SCAN": 2.77}, {"member": "4.9 Å into the Al₀.₂₅Ga₀.₇₅As from interface 1, the (001) interface of GaAs under Al₀.₂₅Ga₀.₇₅As (at As129, which was bonded to three Ga and one Al)", "note": "A cell of twice the area moves HSE06's energy of charge +2 by +0.24 eV, so the values aren't converged to better than that.", "HSE06": 3.3, "HISS": 3.66, "r²SCAN": 2.89}, {"member": "7.6 Å into the Al₀.₂₅Ga₀.₇₅As from interface 1, the (001) interface of GaAs under Al₀.₂₅Ga₀.₇₅As (at As146, which was bonded to three Ga and one Al)", "note": "A cell of twice the area moves HSE06's energy of charge +2 by +0.23 eV, +1 by +0.20 eV and 0 by +0.20 eV, so the values aren't converged to better than that.", "HSE06": 3.2, "HISS": 3.52, "r²SCAN": 2.79}], "agreement": {"margin": 0.05, "all methods": {"on_each_member's_sign": {"agree": 3, "disagree": 0}, "on_each_pair's_order": {"agree": 2, "disagree": 0, "too_close_to_tell": 1}}, "HISS against HSE06": {"on_each_member's_sign": {"agree": 3, "disagree": 0}, "on_each_pair's_order": {"agree": 2, "disagree": 0, "too_close_to_tell": 1}, "mean_difference": 0.337, "mean_absolute_difference_as_percent_of_the_mean_size": 10.4, "mean_absolute_difference_in_changes_between_members_as_percent_of_their_mean_size": 33.3}, "r²SCAN against HSE06": {"on_each_member's_sign": {"agree": 3, "disagree": 0}, "on_each_pair's_order": {"agree": 2, "disagree": 0, "too_close_to_tell": 1}, "mean_difference": -0.41, "mean_absolute_difference_as_percent_of_the_mean_size": 12.7, "mean_absolute_difference_in_changes_between_members_as_percent_of_their_mean_size": 0.0}}}, {"quantity": "the formation energy of charge −2, in eV, with atoms exchanged with their elements and the Fermi level at the valence edge of GaAs", "methods_and_checks": ["Plane-wave PAW DFT, with waves that fade out about a cutoff of 510 eV and end at 561, the one k-point (¼, ¼, ¼) and 0.01 eV of Gaussian smearing. The meta-GGA r²SCAN and the screened hybrid HSE06 each relaxed all the atoms, at a fixed lattice. Each cell is a periodic stack of 200 to 350 atoms or so, and a charge's images are corrected for in a model of layered dielectrics. Each charge has the lowest form that a search found near that site with the charge kept at the defect. Where a level lies outside the stack's gap, one of its charges is only metastable, and may lie several eV over a form that gives its carrier to the bands. A layer's band edges are calculated apart, in the same functional on a k-mesh, and lined up by the potential at its inner atoms. They are the bulk material's, and lack a thin layer's confinement, though a monolayer's are those of the lone sheet. A crystal's have r²SCAN's shift from spin–orbit coupling, which nothing else has, and a glass's lie in the tails of its bands. Against 10 measured levels of dangling bonds at Si and SiC under SiO₂, HSE06 was 0.58 eV off on average (28% of the gap). That failed our check, as it did no better between like cases than predicting no change. On Si its +1/0 levels were on average 0.31 eV too low (28%), and its 0/−1 levels 0.13 eV too high (12%). On SiC those of a C adatom over a second-layer C, which may not be the measured centre, were 2.01 eV too high (62%). Against 46 measured levels of main-group defects in bulk crystals, placed in the middle of such stacks' channels, HSE06 gave a value for 43, and was 0.13 eV off on average (7% of the gap). That missed our marks, but beat predicting no change between like cases. Against 24 measured levels of transition metals placed likewise, HSE06 was 0.18 eV off on average (13% of the gap). That passed our check. Against 7 measured valence offsets of heterojunctions, HSE06 was 0.12 eV off on average (23% of their size). That missed our marks, but beat predicting no change between like cases. HSE06's isotropic hyperfine couplings were a median of 22% from 9 measured ones. That missed our marks, but beat predicting no change between like cases."], "members": [{"member": "2.0 Å into the Al₀.₂₅Ga₀.₇₅As from interface 1, the (001) interface of GaAs under Al₀.₂₅Ga₀.₇₅As (at As114, which was bonded to three Ga and one Al)", "note": "A cell of twice the area moves HSE06's energy of charge +2 by +0.24 eV, +1 by +0.21 eV and 0 by +0.20 eV, so the values aren't converged to better than that.", "HSE06": 4.04, "HISS": 4.55, "r²SCAN": 3.42}, {"member": "4.9 Å into the Al₀.₂₅Ga₀.₇₅As from interface 1, the (001) interface of GaAs under Al₀.₂₅Ga₀.₇₅As (at As129, which was bonded to three Ga and one Al)", "note": "A cell of twice the area moves HSE06's energy of charge +2 by +0.24 eV, so the values aren't converged to better than that.", "HSE06": 4.05, "HISS": 4.57, "r²SCAN": 3.44}, {"member": "7.6 Å into the Al₀.₂₅Ga₀.₇₅As from interface 1, the (001) interface of GaAs under Al₀.₂₅Ga₀.₇₅As (at As146, which was bonded to three Ga and one Al)", "note": "A cell of twice the area moves HSE06's energy of charge +2 by +0.23 eV, +1 by +0.20 eV and 0 by +0.20 eV, so the values aren't converged to better than that.", "HSE06": 4.06, "HISS": 4.57, "r²SCAN": 3.45}], "agreement": {"margin": 0.05, "all methods": {"on_each_member's_sign": {"agree": 3, "disagree": 0}, "on_each_pair's_order": {"agree": 0, "disagree": 0, "too_close_to_tell": 3}}, "HISS against HSE06": {"on_each_member's_sign": {"agree": 3, "disagree": 0}, "on_each_pair's_order": {"agree": 0, "disagree": 0, "too_close_to_tell": 3}, "mean_difference": 0.513, "mean_absolute_difference_as_percent_of_the_mean_size": 12.7, "mean_absolute_difference_in_changes_between_members_as_percent_of_their_mean_size": null}, "r²SCAN against HSE06": {"on_each_member's_sign": {"agree": 3, "disagree": 0}, "on_each_pair's_order": {"agree": 0, "disagree": 0, "too_close_to_tell": 3}, "mean_difference": -0.613, "mean_absolute_difference_as_percent_of_the_mean_size": 15.1, "mean_absolute_difference_in_changes_between_members_as_percent_of_their_mean_size": null}}}]}